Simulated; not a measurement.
{"formula": "PbO", "space_group": "Aem2", "property": "Pockels effect", "method": {"name": "r²SCAN perturbation theory for χ⁽²⁾, the Raman tensors and the Born charges, and r²SCAN+rVV10 finite displacements for the vibrations at Γ, in a clamped cell at 0 K and at low optical frequency", "program": "The DFT code, with our own scripts for combining those by Veithen, Gonze and Ghosez's formula", "known_error": "The error of these figures isn't known, since our tests against measurement counted no such run."}, "notes": ["A direction in square brackets is a lattice vector's.", "Where a cation has a lone pair, as Pb, Bi and Sn can, r²SCAN can greatly overstate the polar distortion, as it did in PbTiO₃ and Sn₂P₂S₆.", "The values leave out spin–orbit coupling.", "The remaining notes are on the crystal's structure and ground state.", "The gap in r²SCAN+rVV10 is typically 20 to 30% too narrow, by our tests.", "With spin–orbit coupling a gap in r²SCAN+rVV10 is usually too narrow, so it needn't be nearer the real one than the gap without."], "caution": "The crystal's structure or ground state is in some doubt; see the notes after the results.", "structure": {"cell": {"a": 6.057, "b": 4.871, "c": 5.07}, "sites": [["Pb", "4c", 0.229, 0.25, 0], ["O", "4c", 0.1344, 0.25, 0.444]], "relaxed_in": "r²SCAN+rVV10", "starting_structure": "a calculated one from the Open Quantum Materials Database"}, "values": {"largest_r_pm_per_V": null, "largest_n3r_pm_per_V": null, "largest_n3r_over_the_permittivity_along_the_field_pm_per_V": null}, "ground_state": {"method": "r²SCAN+rVV10", "program": "dft", "energy_above_hull_meV_per_atom": 36, "magnetic_order": "none"}, "notes_on_the_results": {"notes": ["This run failed a check, so its figures are only in these notes, as calculated, and aren't given as values. A polar vibration, at 33 cm⁻¹, is too near zero to tell whether the crystal would distort, since for such a vibration a real frequency under 41 cm⁻¹ can't be told from an imaginary one. That vibration's kinetic energy is 93% O. The polar vibrations' springs are so weak, above all that of the one at 33 cm⁻¹, that an error of 0.06 eV/Å² in the force constants could change the result by more than a quarter.", "The electrons' response keeps r²SCAN's own gap, which is about 2.2 eV on its k-mesh, though a mesh can miss the band edges. The cell is clamped, as above its acoustic resonances, so the part that a piezoelectric strain adds is left out.", "r in pm/V, with its electrons' and its ions' parts in brackets, and x, y and z along a, b and c: r₄₂ = +114 (+0.87, +113), r₃₃ = +8.70 (−0.35, +9.05), r₂₃ = +7.19 (+0.83, +6.36), r₁₃ = +0.86 (+0.63, +0.23), r₅₁ = +0.24 (+0.54, −0.30), and symmetry gives the rest.", "The largest coefficient for any polarisation of the light and direction of the field is 115 pm/V, for light polarised along [011] and a field at θ = 86° from z and φ = 90° from x. The clamped permittivity along that field is 974.", "Of that coefficient, taken as positive, the electrons give +0.88 pm/V and the ions +114. The ions' largest part comes from the vibration at 33 cm⁻¹ (+113 pm/V, with its kinetic energy 93% on O). With the force constants stiffer by an assumed error of 0.06 eV/Å², the largest r would be about 62.2 pm/V. With them as much softer, it could change far more.", "The electrons' refractive index n at low frequency is 2.445 for light polarised along a, 2.702 along b and 2.634 along c. A field E changes the refractive index n by −n³rE/2.", "The product n³r reaches 2174 pm/V, for about the same light and field as r.", "The ratio of n³r to the clamped permittivity along the field reaches 12.7 pm/V, for light polarised along [011] and a field at θ = 76° from z and φ = 5° from x. There n is 2.666, the clamped permittivity is 17.7, and r is 11.9 pm/V, of which the electrons give +0.13 pm/V and the ions +11.8. The ions' largest parts come from the vibrations at 33 cm⁻¹ (+9.90 pm/V, with its kinetic energy 93% on O) and 193 cm⁻¹ (+2.27 pm/V, with 82% on O and 18% on Pb). With the force constants stiffer by an assumed error of 0.06 eV/Å², the r in the largest n³r over the permittivity would be about 7.29 pm/V. With them as much softer, it could change far more.", "The remaining notes are on the crystal's structure and ground state.", "In a separate calculation of its elastic constants at 0 K, a strain lowered the structure's energy, so it came out mechanically unstable. These values are for it undistorted.", "The crystal lies 36 meV per atom above another structure of this formula, a measured one (COD 9012701) in space group P4/nmm."]}, "run_times": {"this_property": ["r²SCAN DFPT Raman tensors and χ⁽²⁾ with their ground state (4 atoms, 196 k-points, 847-point k-mesh for the density and further k-points of its own for the field's response): 82 s on 16 vCPUs (Intel Xeon).", "r²SCAN+rVV10 finite-difference Γ-point phonons with their ground state (4 atoms, 192 k-points): 26 s on 16 vCPUs (Intel Xeon).", "r²SCAN DFPT permittivity and Born charges with their ground state (4 atoms, 192 k-points, further k-points of its own for the field's response): 45 s on 4 vCPUs (Intel Xeon).", "Together these used 32 vCPU-minutes."]}}